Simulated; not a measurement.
{"formula": "PdSeS", "space_group": "P2_12_12_1", "property": "Raman spectrum", "method": {"name": "harmonic modes at Γ, from force constants by displacements in r²SCAN+rVV10, and Born charges and Raman tensors by perturbation theory in r²SCAN, with Placzek's formula for a powder's areas at 532 nm and 300 K, off resonance", "program": "The DFT code, with our own scripts for the modes, their symmetries and their areas", "known_error": "In our tests on 40 insulators, half of 110 measured Raman lines were met within 1.4%, and nine in ten within 7%."}, "notes": ["Strongest means of largest area. Widths aren't calculated, and a narrow line may stand taller.", "Only a few kinds of bond are examined in naming a mode's motion, so it may also stretch others.", "Polar modes are given at their transverse frequencies, with only the Raman area that is scattered within about 15 cm⁻¹ of those. Their longitudinal and oblique waves scatter at other frequencies, and are left out of the lines, the total and the shares.", "Stability away from Γ wasn't calculated."], "caution": "Some of these results are doubtful; see the notes after them.", "values": {"lines_allowed_by_symmetry": 33, "strongest_line_cm-1": null, "strongest_line_percent_of_area": null, "strongest_line_efficiency_1e-9_per_cm_per_sr": null, "total_efficiency_1e-9_per_cm_per_sr": null, "lines": [{"frequency_cm-1": 23, "symmetry": "B1", "area_percent_of_strongest": null, "kinetic_energy_and_motion": "Pd 51%, Se 35%"}, {"frequency_cm-1": 33, "symmetry": "A", "area_percent_of_strongest": null, "kinetic_energy_and_motion": "Pd 50%, Se 36%"}, {"frequency_cm-1": 54, "symmetry": "B2", "area_percent_of_strongest": null, "kinetic_energy_and_motion": "Pd 73%, Se 20%"}, {"frequency_cm-1": 81, "symmetry": "A", "area_percent_of_strongest": null, "kinetic_energy_and_motion": "Pd 94%"}, {"frequency_cm-1": 82, "symmetry": "B3", "area_percent_of_strongest": null, "kinetic_energy_and_motion": "Pd 95%"}, {"frequency_cm-1": 121, "symmetry": "A", "area_percent_of_strongest": null, "kinetic_energy_and_motion": "Se 76%, S 18%"}, {"frequency_cm-1": 124, "symmetry": "B3", "area_percent_of_strongest": null, "kinetic_energy_and_motion": "Se 76%, S 19%"}, {"frequency_cm-1": 131, "symmetry": "B1", "area_percent_of_strongest": null, "kinetic_energy_and_motion": "Pd 64%, Se 32%"}, {"frequency_cm-1": 134, "symmetry": "B2", "area_percent_of_strongest": null, "kinetic_energy_and_motion": "Pd 51%, Se 43%"}, {"frequency_cm-1": 147, "symmetry": "A", "area_percent_of_strongest": null, "kinetic_energy_and_motion": "Se 49%, Pd 43%"}, {"frequency_cm-1": 149, "symmetry": "B3", "area_percent_of_strongest": null, "kinetic_energy_and_motion": "Pd 49%, Se 44%"}, {"frequency_cm-1": 149, "symmetry": "B1", "area_percent_of_strongest": null, "kinetic_energy_and_motion": "Se 55%, Pd 31%"}, {"frequency_cm-1": 152, "symmetry": "B2", "area_percent_of_strongest": null, "kinetic_energy_and_motion": "Se 67%, Pd 19%"}, {"frequency_cm-1": 183, "symmetry": "A", "area_percent_of_strongest": null, "kinetic_energy_and_motion": "Se 37%, Pd 34%, S 29%"}, {"frequency_cm-1": 186, "symmetry": "B1", "area_percent_of_strongest": null, "kinetic_energy_and_motion": "Se 45%, S 33%, Pd 22%"}, {"frequency_cm-1": 187, "symmetry": "B2", "area_percent_of_strongest": null, "kinetic_energy_and_motion": "Se 42%, S 34%, Pd 23%"}, {"frequency_cm-1": 188, "symmetry": "B3", "area_percent_of_strongest": null, "kinetic_energy_and_motion": "Se 42%, Pd 31%, S 27%"}, {"frequency_cm-1": 232, "symmetry": "A", "area_percent_of_strongest": null, "kinetic_energy_and_motion": "Se 60%, Pd 30%"}, {"frequency_cm-1": 233, "symmetry": "B3", "area_percent_of_strongest": null, "kinetic_energy_and_motion": "Se 64%, Pd 27%"}, {"frequency_cm-1": 238, "symmetry": "B2", "area_percent_of_strongest": null, "kinetic_energy_and_motion": "Se 52%, Pd 40%"}, {"frequency_cm-1": 243, "symmetry": "B1", "area_percent_of_strongest": null, "kinetic_energy_and_motion": "Se 53%, Pd 37%"}, {"frequency_cm-1": 261, "symmetry": "B3", "area_percent_of_strongest": null, "kinetic_energy_and_motion": "S 59%, Pd 27%"}, {"frequency_cm-1": 263, "symmetry": "A", "area_percent_of_strongest": null, "kinetic_energy_and_motion": "S 59%, Pd 24%, Se 17%"}, {"frequency_cm-1": 268, "symmetry": "B1", "area_percent_of_strongest": null, "kinetic_energy_and_motion": "S 43%, Pd 35%, Se 22%"}, {"frequency_cm-1": 272, "symmetry": "B2", "area_percent_of_strongest": null, "kinetic_energy_and_motion": "S 51%, Pd 33%, Se 16%"}, {"frequency_cm-1": 332, "symmetry": "A", "area_percent_of_strongest": null, "kinetic_energy_and_motion": "S 83%, Pd 17%; stretches Pd–S"}, {"frequency_cm-1": 333, "symmetry": "B3", "area_percent_of_strongest": null, "kinetic_energy_and_motion": "S 84%, Pd 16%; stretches Pd–S"}, {"frequency_cm-1": 338, "symmetry": "B2", "area_percent_of_strongest": null, "kinetic_energy_and_motion": "S 87%; stretches Pd–S"}, {"frequency_cm-1": 343, "symmetry": "B1", "area_percent_of_strongest": null, "kinetic_energy_and_motion": "S 88%; stretches Pd–S"}, {"frequency_cm-1": 364, "symmetry": "B3", "area_percent_of_strongest": null, "kinetic_energy_and_motion": "S 80%, Se 19%; stretches Se–S"}, {"frequency_cm-1": 366, "symmetry": "A", "area_percent_of_strongest": null, "kinetic_energy_and_motion": "S 79%, Se 19%; stretches Se–S"}, {"frequency_cm-1": 381, "symmetry": "B2", "area_percent_of_strongest": null, "kinetic_energy_and_motion": "S 79%, Se 19%; stretches Se–S"}, {"frequency_cm-1": 382, "symmetry": "B1", "area_percent_of_strongest": null, "kinetic_energy_and_motion": "S 79%, Se 19%; stretches Se–S"}], "optical_modes_by_where_symmetry_allows_them": {"Raman": "9A", "Raman and infrared": "8B1 + 8B2 + 8B3"}, "mean_electronic_permittivity": 13.31}, "structure": {"cell": {"a": 5.621, "b": 5.73, "c": 7.647}, "sites": [["Pd", "4a", 0.0207, 0.0075, 0.4997], ["Se", "4a", 0.1239, 0.6139, 0.4061], ["S", "4a", 0.0933, 0.8838, 0.9177]], "relaxed_in": "r²SCAN+rVV10", "starting_structure": "a calculated one from the Materials Project"}, "ground_state": {"method": "r²SCAN+rVV10", "program": "dft", "energy_above_hull_meV_per_atom": 14, "magnetic_order": "none"}, "notes_on_the_results": {"notes": ["In r²SCAN+rVV10 the crystal has almost no gap, so any laser would be in resonance. So the lines' areas are unsettled, and nothing that rests on them counts as a value.", "Its lines under 50 cm⁻¹ aren't counted among the strongest, in the shares or in the efficiencies. They lie close to the laser's own line, and their areas go nearly as the inverse square of an unsure frequency. As calculated, and in percent of the strongest line above 50 cm⁻¹, those areas are under 1 at 23 and 6 at 33 cm⁻¹.", "By the unsettled areas, the line of largest area above 50 cm⁻¹, at 183 cm⁻¹ and of symmetry A, has an efficiency of 18077 × 10⁻⁹ per cm and steradian, and 48% of the area of all the transverse lines above 50 cm⁻¹. Together, they have 37954 × 10⁻⁹ per cm and steradian.", "In the vibration at 183 cm⁻¹, with the largest move of an atom taken as 0.1 Å, the first-order changes of length include 0.00 to +0.02 Å for Pd–S (2.34 Å long) and +0.07 to +0.09 Å for Pd–Se (2.44 to 2.45 Å long).", "With a least direct gap of only 0.87 eV in r²SCAN+rVV10, the Raman strengths are rough, and in our test a gap of 1.2 eV gave ZnO the wrong strongest line. They grow fast as a gap narrows, so any error in the gap shows in them, and a laser of 2.33 eV that is near the real gap, or above it, gives other strengths, by resonance.", "The remaining notes are on the crystal's structure and ground state.", "In r²SCAN+rVV10, a gap as narrow as this crystal's is often half the real one, or less."]}, "run_times": {"this_property": ["r²SCAN+rVV10 finite-difference Γ-point phonons with their ground state (12 atoms, 96 k-points): 2.7 min on 16 vCPUs (Intel Xeon).", "r²SCAN DFPT permittivity and Born charges with their ground state (12 atoms, 96 k-points, further k-points of its own for the field's response): 70 s on 16 vCPUs (Intel Xeon).", "r²SCAN DFPT Raman tensors and χ⁽²⁾ with their ground state (12 atoms, 48 k-points, 384-point k-mesh for the density and further k-points of its own for the field's response): 10 min on 16 vCPUs (Intel Xeon).", "Together these used 3.7 vCPU-hours."]}}